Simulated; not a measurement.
{"formula": "ZnVP2O7", "space_group": "P2_1/c", "property": "Bader charges", "method": {"name": "r²SCAN+U (U = 1 eV on V), with Bader's analysis of the density", "program": "our DFT code", "known_error": "In our tests on over 100 crystals, our DFT code's and VASP's mean charges of an element differed by 0.01 e in the median, and by about 0.3 e at most, in perchlorates, where our DFT code's match a calculation with all the electrons."}, "notes": ["Sites are numbered by element in the order of the structure's list, and are given only where an element's atoms differ by 0.05 e or more.", "A Bader charge is not an oxidation state: in a salt it's usually smaller, and in an alloy it also counts how the atoms share the space.", "Our own script averages the atoms' charges, and gives any maximum of the density on a bond between two like atoms of a non-metal or metalloid to those atoms.", "The remaining notes are on the crystal's structure and ground state.", "In our tests on oxides, the gap in r²SCAN with a U missed measured ones by 0.5 eV on average, and was about as often too wide as too narrow.", "r²SCAN+U can choose the wrong magnetic order, or give one to a crystal that really has none."], "caution": "The crystal's structure or ground state is in some doubt; see the notes after the results.", "values": {"mean_charges_e": {"Zn": 1.45, "V": 1.6, "P": 3.89, "O": -1.55}, "charges_of_unlike_sites_e": {"O1": -1.53, "O2": -1.54, "O3": -1.53, "O4": -1.62, "O5": -1.53, "O6": -1.53, "O7": -1.56}, "mean_basin_volumes_Å3": {"Zn": 9.9, "V": 10.8, "P": 2.7, "O": 13.9}}, "structure": {"cell": {"a": 7.031, "b": 8.447, "c": 9.036, "beta": 113}, "sites": [["Zn", "4e", 0.1949, 0.0562, 0.3122], ["V", "4e", 0.2654, 0.0747, 0.8938], ["P", "4e", 0.0312, 0.7199, 0.9679], ["P", "4e", 0.4359, 0.7305, 0.2533], ["O", "4e", 0.0177, 0.0896, 0.6584], ["O", "4e", 0.0507, 0.6171, 0.402], ["O", "4e", 0.1226, 0.2244, 0.4508], ["O", "4e", 0.2487, 0.666, 0.0965], ["O", "4e", 0.3833, 0.2371, 0.3009], ["O", "4e", 0.3798, 0.612, 0.801], ["O", "4e", 0.4719, 0.6009, 0.3784]], "relaxed_in": "r²SCAN+U (U = 1 eV on V)", "starting_structure": "a calculated one from the Materials Project"}, "ground_state": {"method": "r²SCAN+U", "program": "our DFT code", "energy_above_hull_meV_per_atom": 14, "magnetic_order": "antiferromagnetic"}, "notes_on_the_results": {"notes": ["The remaining notes are on the crystal's structure and ground state.", "Learned potentials relaxed some other structures of this formula and put them higher, and DFT didn't calculate them, so one may still be lower."]}, "run_times": {"this_property": ["Our DFT code, r²SCAN+U single point with Bader charges (44 atoms, 72 k-points, spin-polarised): 2.1 min on 16 vCPUs (AMD EPYC)."]}}